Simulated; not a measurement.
{"formula": "Ir5In2Sn5", "space_group": "I4mm", "property": "Mössbauer parameters", "of": {"nucleus": "193Ir"}, "method": {"name": "r²SCAN", "program": "dft", "known_error": "These runs use's own PAW data, which differ from the ground state's."}, "notes": ["Spin–orbit coupling is left out, which can move the gradients at and beside Ir, In and Sn. In our tests it moved some heavy elements' by next to nothing, and Bi's in Bi₂Se₃ by over half."], "caution": "Some of these results are doubtful; see the notes after them.", "structure": {"cell": {"a": 8.595, "c": 6.467}, "sites": [["Ir", "2a", 0, 0, 0], ["Ir", "8d", 0.2375, 0, 0.3194], ["In", "4b", 0, 0.5, 0.0798], ["Sn", "2a", 0, 0, 0.6017], ["Sn", "8c", 0.2167, 0.2167, 0.991]], "relaxed_in": "r²SCAN", "starting_structure": "a calculated one, made by putting other elements into a structure from the Materials Project or the Crystallography Open Database and relaxing it with the learned potential PET-OMat"}, "values": {"sites": {"Ir1": {"isomer_shift_mm_per_s": -0.77, "quadrupole_splitting_mm_per_s": -0.03}, "Ir2": {"isomer_shift_mm_per_s": -0.82, "quadrupole_splitting_mm_per_s": -1.48, "Vzz_1e21_V_per_m2": -9.61, "asymmetry": 0.01, "Vzz_axis": "at 79° to its shortest bond (to Sn)"}}, "mean_isomer_shift_mm_per_s": -0.81}, "ground_state": {"method": "r²SCAN", "program": "dft", "energy_above_hull_meV_per_atom": 29, "magnetic_order": "none"}, "notes_on_the_results": {"notes": ["The parameters are for atoms at rest. Velocities are for the γ ray of 73 keV. The splitting has the sign of eQVzz, for the ground level's tabulated quadrupole moment Q of +751 mb (Stone, IAEA, INDC(NDS)-0833, 2021). A site's number counts its element's sites in the structure's order.", "At Ir1, a coarser mesh of k-points changes the quadrupole splitting by 0.01 mm/s.", "So its gradient, in 10²¹ V/m², isn't given as a value: Vzz = −0.195 along c (towards a neighbouring Sn) and η = 0.", "By Löwdin's projections in the DFT code, Ir1's d orbitals hold 8.17 electrons, and dxy + dx²−y² − (dxz + dyz)/2 − dz² is +0.05, with z along the axis of Vzz; Ir2's d orbitals hold 8.22 electrons, and dxy + dx²−y² − (dxz + dyz)/2 − dz² is −0.03, with z along the axis of Vzz. These counts move charge from anions to cations, so they compare only between sites with like neighbours, and to about 0.03 electron. A positive imbalance makes Vzz more positive, but uneven p orbitals, which aren't counted, often outweigh it.", "The isomer shift is against Ir metal, from the density at the nucleus by a straight line that is fitted to the measured shifts of 7 sites. So few sites make the known error itself unsure, and five of them are complex ions, which we calculated in salts of our own choice."]}, "run_times": {"this_property": ["r²SCAN single point with electric field gradients (12 atoms, 768 k-points): 80 s on 4 vCPUs (Intel Xeon).", "r²SCAN single point with electric field gradients on a coarser k-mesh as a check (12 atoms, 360 k-points): 29 s on 4 vCPUs (Intel Xeon).", "r²SCAN single point (12 atoms, 360 k-points): 41 s on 4 vCPUs (AMD EPYC).", "Together these used 10 vCPU-minutes."]}}